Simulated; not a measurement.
{"formula": "Fe4Au", "space_group": "I4/m", "property": "electric field gradients and quadrupole couplings", "method": {"name": "r²SCAN", "program": "dft", "known_error": "These runs use the DFT code's usual PAW data, as the ground state did."}, "notes": ["The gradients are for atoms at rest. Vzz is the tensor's principal value of largest size. A coupling is the size of eQVzz/h, for the isotope's tabulated quadrupole moment Q (Stone, IAEA, INDC(NDS)-0833, 2021).", "Spin–orbit coupling is left out, which can move the gradients at and beside Au. In our tests it moved some heavy elements' by next to nothing, and Bi's in Bi₂Se₃ by over half.", "The gradients are those of the magnetic state, whose order, uneven filling of the orbitals or slight distortion can give a site a gradient or an asymmetry that the structure's symmetry forbids. Where it makes a site's atoms differ, the largest is given. An NQR line leaves out the hyperfine field of that order, which would split it.", "The remaining notes are on the crystal's structure and ground state.", "r²SCAN puts the magnetic metals Cr, Fe and Co too low in energy beside many of their compounds, so one that has been made can seem unstable, most of all where that element is among its competing phases.", "r²SCAN can give a metal moments that are too large, or that the real one lacks, and can choose the wrong order."], "caution": "Some of these results are doubtful; see the notes after them.", "values": {"sites": {"Fe": {"Vzz_1e21_V_per_m2": 4.09, "asymmetry": 0.04}, "Au": {"Vzz_1e21_V_per_m2": 16.6, "asymmetry": 0.0, "Vzz_axis": "along c", "isotope": "197Au", "quadrupole_coupling_size_MHz": 219, "highest_NQR_line_MHz": 110}}}, "structure": {"cell": {"a": 6.496, "c": 3.105}, "sites": [["Fe", "8h", 0.1849, 0.3935, 0], ["Au", "2a", 0, 0, 0]], "relaxed_in": "r²SCAN", "starting_structure": "a calculated one from the Alexandria database"}, "ground_state": {"method": "r²SCAN", "program": "dft", "energy_above_hull_meV_per_atom": 40, "magnetic_order": "ferromagnetic"}, "notes_on_the_results": {"notes": ["By Löwdin's projections in the DFT code, Au's d orbitals hold 9.61 electrons, and dxy + dx²−y² − (dxz + dyz)/2 − dz² is −0.04, with z along the axis of Vzz. These counts move charge from anions to cations, so they compare only between sites with like neighbours, and to about 0.03 electron. A positive imbalance makes Vzz more positive, but uneven p orbitals, which aren't counted, often outweigh it.", "The gradient at Au is less sure than the known error says. Those of linear gold(I) were 11 to 38% too small, and those of square-planar gold(III) up to 1.9 mm/s off, most of all where the measured one is near zero.", "At Fe, a coarser mesh of k-points may change the gradient by up to a quarter, or by 0.04 × 10²¹ V/m² where it is small."]}, "run_times": {"this_property": ["r²SCAN single point with electric field gradients (5 atoms, 6,591 k-points, spin-polarised): 1.8 min on 16 vCPUs (Intel Xeon).", "r²SCAN single point with electric field gradients on a coarser k-mesh as a check (5 atoms, 2,880 k-points, spin-polarised): 3.0 min on 4 vCPUs (Intel Xeon).", "r²SCAN single point (5 atoms, 1,280 k-points, spin-polarised): 1.9 min on 4 vCPUs (Intel Xeon).", "Together these used 48 vCPU-minutes."]}}